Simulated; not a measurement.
{"property": "core-level binding energies and their shifts (XPS)", "surface": "bare Pt(111)", "species": "What this step leaves on the surface.", "step": "Dissociative adsorption, on bare Pt(111): CoCp(CO)₂ dissociates at its bond to CO", "equation": "CoCp(CO)₂ → Co(C₅H₅)(CO)* + CO*", "notation": "A star marks what is bound to the surface. Cp is cyclopentadienyl and CO is carbonyl.", "molecules": ["CoCp(CO)₂, dicarbonyl(cyclopentadienyl)cobalt"], "structure_from": "r²SCAN+rVV10 in our DFT code relaxed it, after a search with a learned potential. In that functional the step's energy is -3.44 eV, where a negative one is downhill. That doesn't show that the step occurs, and the product may have lower forms.", "series": ["Core levels after a step on several surfaces: CoCp(CO)₂ dissociates at its bond to CO, changing the surface", "Core levels after a step on bare Pt(111): CoCp(CO)₂ loses one CO after another, the first as it arrives from the gas, changing the number of ligands already lost"], "slab": "The slab was cut from the bulk crystal, with 4 atomic layers. The lowest 2 are held at the bulk's places. Here its cell has 64 Pt, Co, 7 C, 5 H and 2 O in all, on 1.07 nm², which makes 0.94 of the added species per nm².", "definition": "A binding energy is the energy that takes one electron out of that atom's core shell, with the other electrons relaxed and the nuclei held, as in the main line of an X-ray photoelectron spectrum (XPS). It counts from the Fermi level. For a shift from a gas, the clean face's work function is added. A shift is this line less the other, so that a positive one is a higher binding energy. Its initial-state part is the change in the depth of the shell's Kohn–Sham level without a hole, and its final-state part is the rest, which is negative where the hole is better screened. Satellites, multiplets and vibrations are left out.", "method": "Plane-wave PAW DFT in VASP 6.6.1, in r²SCAN, RPBE and PBEsol, all on that one structure, with a cutoff of 450 eV, real-space projectors, Gaussian smearing of 0.15 eV, a Γ-centred 3×3 mesh, and the Coulomb kernel cut off across the vacuum. The PAW files are Pt, Co, C, H and O. Each energy is the difference of two self-consistent total energies, with and without the hole (ΔSCF). The hole is spherical and has no spin, and the rest of the core is frozen. The runs are spin-polarised, with a free moment. The electron goes to the Fermi level. Our own classical correction, for a charge and its mirror image with the calculated dipole, takes out the repulsion of the hole's periodic images. Charges are Bader's, from critic2, and count the hole's own. They're only a rough guide to a shift, since a hole makes its atom's basin swell, and the border between two atoms of one element moves easily. So a species' gain of Bader electrons overstates what the hole draws from the slab, most of all where its atom is bonded to the surface. A bond here is a distance within about 0.4 Å of the sum of two covalent radii.", "scale": "The calculation gives only differences, so each functional is made to match one measured line of each element, which no shift depends on: Co 2p3/2 at 778.06 eV from the Fermi level in CoTe₂ (as given by Shelke et al., 2025); C 1s at 290.84 eV in CH4 gas (as given by Wang and Chong, 2025); O 1s at 539.9 eV in H2O gas (as given by Ozaki et al., 2016); Pt 4f7/2 at 71.07 eV from the Fermi level in platinum (as given by NIST Technical Note 1289).", "known_errors": "Our lab check was on faces of metals, clean and with atoms or small molecules. r²SCAN missed 19 measured shifts of the substrate's own top atoms by 0.07 eV on average, or 20% of their mean size (RPBE by 0.06 eV and PBEsol by 0.06 eV), and by 0.1 at most, and had the right sign in 15 of the 15 of 0.2 eV or more. It missed 34 binding energies by 0.20 eV on average, or 0.05% (RPBE by 0.26 eV and PBEsol by 0.27 eV), and by 0.7 at most. In a change of those from one species or surface to another it missed by 0.29 eV, or 23% of the changes' mean size. That met our own marks. It had no case like this one, with such a species on this sort of substrate, so these values' errors may be larger. A transition metal's own line in a compound is less sure: r²SCAN missed 6 measured shifts of Ti, Cr, Fe and Co between gases by 0.45 eV on average, or 18% (HSE06 by 0.30 eV). The scale of Co is set in a metallic crystal, and carries over to other materials less well. On such scales r²SCAN's binding energies of gases were off from measurements by -0.1 to +0.1 eV for Sn, -1.2 to -0.3 eV for Ti, -1.1 to -0.3 eV for Cr, +0.3 to +0.4 eV for Fe and +0.2 to +0.9 eV for Co (at most 0.3%), and no other element was tested. A distance between such a line and another element's has that error too, and shifts between like compounds should be surer. On the molecules by which we chose the PAW files, r²SCAN's shifts differed on average from those of all-electron PySCF, whose whole core relaxes, by 0.04 eV for Co (5%; 2 molecules; 0.17 eV in the final-state part alone), 0.05 eV for C (1%; 10 molecules; 0.03 eV in the final-state part alone), 0.03 eV for O (2%; 8 molecules; 0.05 eV in the final-state part alone) and 0.03 eV for Pt (2%; 3 molecules; 0.05 eV in the final-state part alone). In tests on Al, Cu or Ru, a line moved by 0.02 eV on average and 0.07 at most with the holes twice as far apart, at the same coverage (6 holes, in PBEsol); by 0.01 eV on average and 0.02 at most with a finer k-mesh (6 holes, in PBEsol); by 0.04 eV on average and 0.14 at most with a cutoff of 600 eV and exact projectors (6 holes, in r²SCAN). At the top of a tall species the holes' distance moved one by 0.11 eV. No thicker slab of a metal was tested. No shift of a surface species from a free molecule was checked against measurements, and such a one also has the error of the face's vacuum level. The lines are for this coverage, and include the field of the species in the other cells. In three PBEsol tests outside metals, a quarter of the coverage moved a line by 0.14 to 0.37 eV, or 14 to 27% of the species' change to the vacuum level. A line also depends on its structure: bonds 0.02 Å shorter moved one molecule's Hf 4f by 0.22 eV.", "doubts_on_the_structure": ["The single point of the path's end has a force of 0.21 eV/Å, where the run that made its structure had 0.03. That run had no spin, and the single point has moments."], "substrate": {"about": "Its own lines are of a hole in a supercell of 64 atoms of the bulk crystal, at the slab's calculated lattice. The scales' crystals have lattices of their own, so even a pure metal's line can differ a little from the one that sets its scale.", "binding_energy_eV": {"Pt 4f7/2": {"r²SCAN": 71.06, "RPBE": 71.06, "PBEsol": 71.06}}, "clean_face's_work_function_eV": {"r²SCAN": 5.79, "RPBE": 5.53, "PBEsol": 5.84}, "work_function_with_the_species_in_r²SCAN_eV": 4.85}, "lines": [{"line": "Co 2p3/2", "atom": "Co1", "which_is": "Co in C6H5CoO, bonded to 6 C, and to 2 Pt of the surface", "atoms_like_it_with_itself": 1, "bond_lengths_ang": {"C": [1.87, 2.04, 2.05, 2.07, 2.08, 2.11], "surface Pt": [2.49, 2.64]}, "height_over_the_clean_face's_outermost_heavy_atom_ang": 2.1, "binding_energy_eV": {"r²SCAN": 778.63, "RPBE": 778.62, "PBEsol": 778.65}, "shifts": [{"from": "free CoCp(CO)2's Co bonded to 7 C", "eV": {"r²SCAN": -2.06, "RPBE": -2.18, "PBEsol": -1.95}, "initial-state_part_in_r²SCAN_eV": 1.34, "final-state_part_in_r²SCAN_eV": -3.4}], "in_r²SCAN": {"bader_charge_without_and_with_the_hole_e": [0.63, 0.46], "species'_gain_of_bader_electrons_with_the_hole": 1.1, "correction_for_the_hole's_images_already_included_eV": 0.0}}, {"line": "C 1s", "atom": "C2", "which_is": "C in CO, bonded to O, and to 2 Pt of the surface", "atoms_like_it_with_itself": 1, "bond_lengths_ang": {"O": [1.17], "surface Pt": [1.97, 2.02]}, "height_over_the_clean_face's_outermost_heavy_atom_ang": 1.6, "binding_energy_eV": {"r²SCAN": 286.07, "RPBE": 285.96, "PBEsol": 286.15}, "shifts": [{"from": "free CoCp(CO)2's C bonded to O and Co", "eV": {"r²SCAN": -0.97, "RPBE": -1.05, "PBEsol": -0.88}, "initial-state_part_in_r²SCAN_eV": 1.82, "final-state_part_in_r²SCAN_eV": -2.79}], "in_r²SCAN": {"bader_charge_without_and_with_the_hole_e": [0.96, 0.22], "species'_gain_of_bader_electrons_with_the_hole": 1.18, "correction_for_the_hole's_images_already_included_eV": 0.0}}, {"line": "O 1s", "atom": "O3", "which_is": "O in CO, bonded to C", "atoms_like_it_with_itself": 1, "bond_lengths_ang": {"C": [1.17]}, "height_over_the_clean_face's_outermost_heavy_atom_ang": 2.8, "binding_energy_eV": {"r²SCAN": 531.03, "RPBE": 531.02, "PBEsol": 531.11}, "shifts": [{"from": "free CoCp(CO)2's O bonded to C", "eV": {"r²SCAN": -2.21, "RPBE": -2.31, "PBEsol": -2.14}, "initial-state_part_in_r²SCAN_eV": 0.54, "final-state_part_in_r²SCAN_eV": -2.75}], "in_r²SCAN": {"bader_charge_without_and_with_the_hole_e": [-1.13, -0.73], "species'_gain_of_bader_electrons_with_the_hole": 0.92, "correction_for_the_hole's_images_already_included_eV": -0.01}}, {"line": "C 1s", "atom": "C4", "which_is": "C in C6H5CoO, bonded to O and Co, and to Pt of the surface", "atoms_like_it_with_itself": 1, "bond_lengths_ang": {"O": [1.17], "Co": [1.87], "surface Pt": [1.98]}, "height_over_the_clean_face's_outermost_heavy_atom_ang": 2.1, "binding_energy_eV": {"r²SCAN": 285.73, "RPBE": 285.62, "PBEsol": 285.82}, "shifts": [{"from": "free CoCp(CO)2's C bonded to O and Co", "eV": {"r²SCAN": -1.31, "RPBE": -1.39, "PBEsol": -1.21}, "initial-state_part_in_r²SCAN_eV": 1.48, "final-state_part_in_r²SCAN_eV": -2.79}], "in_r²SCAN": {"bader_charge_without_and_with_the_hole_e": [0.9, 0.23], "species'_gain_of_bader_electrons_with_the_hole": 1.04, "correction_for_the_hole's_images_already_included_eV": 0.0}}, {"line": "C 1s", "atom": "C5", "which_is": "C in C6H5CoO, bonded to H, 2 C and Co", "atoms_like_it_with_itself": 5, "bond_lengths_ang": {"H": [1.08], "C": [1.42, 1.42], "Co": [2.07]}, "height_over_the_clean_face's_outermost_heavy_atom_ang": 3.4, "binding_energy_eV": {"r²SCAN": 284.1, "RPBE": 284.08, "PBEsol": 284.13}, "shifts": [{"from": "free CoCp(CO)2's C bonded to H, 2 C and Co", "eV": {"r²SCAN": -1.02, "RPBE": -1.19, "PBEsol": -1.04}, "initial-state_part_in_r²SCAN_eV": 1.41, "final-state_part_in_r²SCAN_eV": -2.43}], "in_r²SCAN": {"bader_charge_without_and_with_the_hole_e": [-0.13, -1.24], "species'_gain_of_bader_electrons_with_the_hole": 0.84, "range_of_the_like_atoms'_initial-state_shifts_from_this_one_eV": [-0.11, 0.04], "correction_for_the_hole's_images_already_included_eV": -0.02}}, {"line": "O 1s", "atom": "O6", "which_is": "O in C6H5CoO, bonded to C", "atoms_like_it_with_itself": 1, "bond_lengths_ang": {"C": [1.17]}, "height_over_the_clean_face's_outermost_heavy_atom_ang": 2.8, "binding_energy_eV": {"r²SCAN": 531.09, "RPBE": 531.06, "PBEsol": 531.15}, "shifts": [{"from": "free CoCp(CO)2's O bonded to C", "eV": {"r²SCAN": -2.15, "RPBE": -2.27, "PBEsol": -2.1}, "initial-state_part_in_r²SCAN_eV": 0.56, "final-state_part_in_r²SCAN_eV": -2.71}], "in_r²SCAN": {"bader_charge_without_and_with_the_hole_e": [-1.14, -0.73], "species'_gain_of_bader_electrons_with_the_hole": 0.87, "correction_for_the_hole's_images_already_included_eV": -0.01}}, {"line": "Pt 4f7/2", "atom": "Pt7", "which_is": "surface Pt bonded to 9 Pt, and to C and Co of the species", "atoms_like_it_with_itself": 1, "bond_lengths_ang": {"Pt": "2.79 to 2.97", "species C": [2.02], "species Co": [2.64]}, "height_over_the_clean_face's_outermost_heavy_atom_ang": 0.3, "binding_energy_eV": {"r²SCAN": 71.62, "RPBE": 71.54, "PBEsol": 71.52}, "shifts": [{"from": "the substrate's own line", "eV": {"r²SCAN": 0.56, "RPBE": 0.48, "PBEsol": 0.45}, "initial-state_part_in_r²SCAN_eV": 0.11, "final-state_part_in_r²SCAN_eV": 0.45}], "in_r²SCAN": {"bader_charge_without_and_with_the_hole_e": [-0.02, 0.04], "correction_for_the_hole's_images_already_included_eV": 0.0}}, {"line": "Pt 4f7/2", "atom": "Pt8", "which_is": "surface Pt bonded to 9 Pt, and to C of the species", "atoms_like_it_with_itself": 2, "bond_lengths_ang": {"Pt": "2.74 to 2.88", "species C": [1.97]}, "height_over_the_clean_face's_outermost_heavy_atom_ang": 0.1, "binding_energy_eV": {"r²SCAN": 71.56, "RPBE": 71.49, "PBEsol": 71.46}, "shifts": [{"from": "the substrate's own line", "eV": {"r²SCAN": 0.5, "RPBE": 0.43, "PBEsol": 0.4}, "initial-state_part_in_r²SCAN_eV": 0.06, "final-state_part_in_r²SCAN_eV": 0.44}], "in_r²SCAN": {"bader_charge_without_and_with_the_hole_e": [0.04, 0.09], "range_of_the_like_atoms'_initial-state_shifts_from_this_one_eV": [0.0, 0.26], "correction_for_the_hole's_images_already_included_eV": 0.0}}, {"line": "Pt 4f7/2", "atom": "Pt9", "which_is": "surface Pt bonded to 9 Pt, and to Co of the species", "atoms_like_it_with_itself": 1, "bond_lengths_ang": {"Pt": "2.73 to 2.91", "species Co": [2.49]}, "height_over_the_clean_face's_outermost_heavy_atom_ang": 0.0, "binding_energy_eV": {"r²SCAN": 71.1, "RPBE": 71.07, "PBEsol": 71.06}, "shifts": [{"from": "the substrate's own line", "eV": {"r²SCAN": 0.04, "RPBE": 0.01, "PBEsol": 0.0}, "initial-state_part_in_r²SCAN_eV": -0.09, "final-state_part_in_r²SCAN_eV": 0.13}], "in_r²SCAN": {"bader_charge_without_and_with_the_hole_e": [-0.13, -0.08], "correction_for_the_hole's_images_already_included_eV": 0.0}}], "agreement_of_the_functionals": {"shifts_whose_sign_they_agree_on": 8, "shifts_whose_sign_they_disagree_on": 0, "other_shifts_within_0.1_eV_of_zero_in_one_or_more": 1, "their_mean_span": "0.15 eV, or 12% of the shifts' mean size"}, "clean_face's_top_atoms'_binding_energies_in_r²SCAN_eV": ["Pt bonded to 9 Pt, 0.0 Å deep: 70.72", "Pt bonded to 12 Pt, 2.3 Å deep: 71.01"], "structure": {"about": "In Å, with z along the outward normal. The atoms with lines are numbered, and the rest of the species and the slab's nearest atoms follow.", "cell_ang": [[11.102, 0.0, 0.0], [-5.551, 9.615, 0.0], [0.0, 0.0, 22.0]], "atoms": ["Co1 0.00 0.00 0.00", "C2 -2.30 2.42 -0.47", "O3 -2.33 2.49 0.70", "C4 1.10 1.51 0.01", "C5 -1.49 -0.50 1.34", "O6 1.54 2.30 0.75", "Pt7 -1.58 1.10 -1.81", "Pt8 -2.97 3.54 -1.95", "Pt9 -0.19 -1.34 -2.09", "C -0.49 0.30 1.96", "C -0.88 -1.70 0.88", "C 0.51 -1.63 1.19", "C 0.74 -0.40 1.86", "H -0.64 1.29 2.37", "H -2.53 -0.22 1.20", "H -1.39 -2.52 0.39", "H 1.25 -2.36 0.91", "H 1.70 -0.04 2.20", "Pt 1.29 1.16 -1.93", "Pt -1.56 -3.69 -2.11", "Pt -4.34 5.92 -2.10", "Pt -0.18 -2.86 -4.38", "Pt -1.57 -0.45 -4.32", "Pt -5.73 3.53 -2.09", "Pt 1.20 -0.47 -4.33", "Pt -2.98 -1.30 -2.09", "Pt -1.56 5.95 -2.09", "Pt 2.61 -1.30 -2.08", "Pt -4.38 1.09 -2.09", "Pt -0.14 3.60 -2.12", "Pt -4.32 4.30 -4.34", "Pt -2.93 1.91 -4.32", "Pt -1.58 4.31 -4.36", "Pt -0.19 1.91 -4.31", "Pt -2.92 -6.04 -2.11"]}, "run_times": ["the ground state of a slab in VASP, in PBEsol and then RPBE and then r²SCAN (79 atoms): 4,559 s on 16 vCPUs (AMD EPYC).", "a core hole of a slab in VASP, in PBEsol and then RPBE and then r²SCAN, 9 runs (79 atoms): 3,961 to 5,778 s each on 16 vCPUs (AMD EPYC, Intel Xeon)."]}